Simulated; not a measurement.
{"formula": "RbNaZn2P2", "space_group": "P-3m1", "property": "point defect", "of": {"defect": "Rb on Na's site"}, "method": {"name": "r²SCAN supercell at one k-point, searched from several starting structures in PBEsol, corrected for its size, and set against HSE06's band edges", "program": "VASP 6.6.1, with our DFT code for the band edges and the permittivity, and pydefect 0.10.1 for the correction"}, "notes": ["Charges from +2 to −2 were calculated, in a supercell of 54 atoms whose images lie 11.9 Å apart. There, at one mean-value k-point, away from Γ, VASP relaxed 17 defect structures with PBEsol, and then, with r²SCAN, the best at each charge that the defect held. A relaxation stops, often at its first step in the second functional, once it is predicted to gain under 4 meV more in the first or 8 meV in the second, and that gain is counted. One that runs out of steps may have up to 50 meV left. The size correction (after Kumagai and Oba) uses a static permittivity of 8.8 to 13.1 by axis.", "An electron that might trap itself beside it wasn't sought. Only the nearest neighbours are listed, so longer bonds may be left out.", "The remaining notes are on the crystal's structure and ground state.", "The gap in r²SCAN is typically 20 to 30% too narrow, by our tests."], "caution": "Some of these results are doubtful; see the notes after them.", "structure": {"cell": {"a": 4.046, "c": 9.678}, "sites": [["Rb", "1a", 0, 0, 0], ["Na", "1b", 0, 0, 0.5], ["Zn", "2d", "1/3", "2/3", 0.2854], ["P", "2d", "1/3", "2/3", 0.7206]], "relaxed_in": "r²SCAN", "starting_structure": "a calculated one from the Open Quantum Materials Database"}, "values": {"host_band_gap_eV": 1.61, "stable_charges": [0], "transition_levels": [], "formation_energy_with_fermi_level_at_valence_band_top_eV": {"0": 0.8}, "formation_energy_with_fermi_level_in_mid_gap_eV": 0.8, "growth_for_these_energies": {"favours_the_defect": "most", "chemical_potentials_from_elements_at_0_K_eV": {"Rb": -0.2, "Na": -0.2}, "in_equilibrium_with": ["solid RbZnP (structure by analogy)"]}}, "ground_state": {"method": "r²SCAN", "program": "our DFT code", "energy_above_hull_meV_per_atom": 0, "magnetic_order": "none"}, "notes_on_the_results": {"notes": ["Aligned by the mean electrostatic potential, HSE06's valence-band top lies 0.30 eV below r²SCAN's, and its conduction-band bottom level with r²SCAN's, whose gap is 1.31 eV with the supercell's settings. Unless it is said below, a deep level stays put while those edges move, so its depth changes by that edge's shift.", "The defect is neutral at every Fermi level, with no level in the gap.", "At a charge of 0, it has 6 Zn at 3.22 Å, 6 P at 3.28 Å and 6 Na at 4.03 Å, where Na had 6 Zn at 3.13 Å, 6 P at 3.16 Å and 6 Na at 4.05 Å.", "With the Fermi level at the valence-band top, the formation energy is 3.55 eV at a charge of +2. By these runs that charge is never stable, and in a larger cell the defect may not keep it."], "on_the_method": {"known_error": "This sort of defect wasn't checked systematically, but donors' levels deeper than 0.1 eV were 0.4 eV from measured ones on average, and anion vacancies' 0.6 eV; formation energies were 0.5 eV off for Schottky and Frenkel pairs, nearly all in halides, and a like calculation of neutral oxygen vacancies was 0.8 eV off."}}, "run_times": {"this_property": ["Our DFT code, r²SCAN single point (6 atoms, 72 k-points): 6 s on 4 vCPUs (Intel Xeon).", "Our DFT code, HSE06 single point with band energies (6 atoms, 144 k-points, bands at 4 k-points): 75 s on 16 vCPUs (Intel Xeon).", "Our DFT code, r²SCAN single point with band energies (6 atoms, 144 k-points, bands at 4 k-points): 6 s on 4 vCPUs (Intel Xeon).", "Our DFT code, r²SCAN DFPT Γ-point phonons, permittivity and Born charges with their ground state (6 atoms, 243 k-points, 576-point k-mesh for the density and further k-points of its own for the field's response): 56 s on 16 vCPUs (Intel Xeon).", "pydefect, finite-size charge corrections, 15 runs: 1 to 4 s each on 4 vCPUs (AMD EPYC), summing to 37 s.", "Its runs, timed or not, include those on the perfect crystal, and any on an element, but not those behind its hull of competing phases."]}}